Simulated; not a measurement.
{"formula": "RbCuGaF6", "space_group": "C2", "property": "relaxed structure and formation energy", "method": {"name": "r²SCAN+U (U = 3 eV on Cu)", "program": "our DFT code", "known_error": "On oxides, oxysalts and halides of mono- and divalent Cu in our tests, each left out of the fit of its elements' energies, it missed measured formation enthalpies by 0.02 eV per atom on average. Its competing phases and elements may have used any of our builds. Put on one zero, their energies agreed within 0.13 meV per atom in nine of ten, but about one magnetic run in fifty ended in another state."}, "notes": ["A learned potential took the relaxation's first steps, and DFT finished it. No distortion of lower symmetry was looked for, except any that an order of spins or orbitals brings, so the crystal may be unstable against one.", "The hull is built from a list of measured and predicted phases of these elements, in the same method. Most of those were relaxed by a learned potential and then loosely by DFT, which in a few left the potential's cell as it was.", "The energies of the metals with a U, and of O₂, F₂ and Cl₂, each have a shift that is fitted to measured formation enthalpies.", "A label such as F1 counts that element's sites, in the structure's order.", "The formation energy is relative to bcc Rb, Cu's fitted energy, α-Ga and F₂'s fitted energy.", "In our tests on five chlorides and bromides, the gap in r²SCAN with a U was up to 1.5 eV too narrow. We have tested no fluoride, whose gap may be several eV too narrow.", "r²SCAN+U can choose the wrong magnetic order, or give one to a crystal that really has none."], "caution": "Some of these results are doubtful; see the notes after them.", "structure": {"cell": {"a": 5.384, "b": 8.874, "c": 6.091, "beta": 91.84}, "sites": [["Rb", "2a", 0, 0, 0], ["Cu", "2b", 0, 0.6779, 0.5], ["Ga", "2b", 0, 0.3413, 0.5], ["F", "4c", 0.1177, 0.5093, 0.6758], ["F", "4c", 0.1595, 0.2092, 0.6937], ["F", "4c", 0.1975, 0.828, 0.66]], "relaxed_in": "r²SCAN+U (U = 3 eV on Cu)", "before_relaxation": {"source": "a calculated one from the Alexandria database", "space_group": "C2", "cell": {"a": 5.501, "b": 9.067, "c": 6.069, "beta": 91.53}, "sites": [["Rb", "2a", 0, 0, 0], ["Cu", "2b", 0, 0.6774, 0.5], ["Ga", "2b", 0, 0.3412, 0.5], ["F", "4c", 0.1129, 0.5109, 0.6787], ["F", "4c", 0.1529, 0.2137, 0.7026], ["F", "4c", 0.1938, 0.827, 0.6598]]}}, "values": {"formation_energy_eV_per_atom": -2.636, "energy_above_hull_meV_per_atom": 34, "band_gap_eV": 2.88, "gap_is_direct": false, "least_direct_gap_eV": 2.93, "density_g_per_cm3": 3.8, "volume_Å3_per_atom": 16.16, "magnetic_order": "ferromagnetic", "kind_of_order_is_decided_in_this_method": false, "net_moment_μB_per_formula_unit": 1.0, "dimensions_of_bonding": 3, "is_polar": true, "nearest_neighbours_Å": {"Ga–F": 1.85, "Cu–F": 1.93, "Rb–F": 2.79}, "neighbours": {"Rb": "6 F (2 at 2.79 and 4 at 2.81 Å) [RbF₆ octahedron, angles 75 to 114°; 2 more F at 3.64 Å]", "Cu": "6 F (2 at 1.93, 2 at 1.95 and 2 at 2.23 Å) [CuF₆ octahedron, uneven bonds, angles 75 to 97°]", "Ga": "6 F (2 at 1.85 and 4 at 1.93 Å) [GaF₆ octahedron, angles 79 to 102°]", "F1": "1 Ga at 1.93 Å, 1 Cu at 1.93 Å (Ga–F–Cu 101°) and 1 Rb at 2.81 Å", "F2": "1 Ga at 1.85 Å, 1 Cu at 2.23 Å (Ga–F–Cu 97°) and 1 Rb at 2.79 Å", "F3": "1 Ga at 1.93 Å, 1 Cu at 1.95 Å (Ga–F–Cu 104°) and 1 Rb at 2.81 Å"}, "shortest_distances_of_other_pairs_Å": {"Cu–Ga": 2.99}, "lowest_mixture_of_other_formulas": [{"formula": "RbGaF4", "space_group": "Pmmn", "share_of_atoms": 0.667, "formation_energy_eV_per_atom": -3.038, "structure_is_by_analogy": true}, {"formula": "CuF2", "space_group": "P2_1/c", "share_of_atoms": 0.333, "formation_energy_eV_per_atom": -1.878, "structure_is_from": "the Materials Project"}], "energy_above_that_mixture_meV_per_atom": 15}, "repeats": [{"of": "relaxation and ground state", "report": ["VASP relaxed RbCuGaF₆ again in r²SCAN+U, from our DFT code's structure and magnetic order, with VASP's own PAW files. Our DFT code's values are in brackets.", "It has space group C2, with a = 5.374 Å (5.384 Å), b = 8.892 Å (8.874 Å), c = 6.079 Å (6.091 Å), β = 91.70° (91.84°), and no atom shifted by more than 0.020 Å within the cell.", "Formation energy: −2.630 eV per atom (−2.636).", "Volume: 16.13 Å³ per atom (16.16).", "Gap: 3.07 eV (2.88).", "Net moment: 1.00 μB per formula unit (1.00).", "Largest site moment: 0.83 μB (0.81).", "VASP's U acts within its atomic spheres, on other orbitals than our DFT code's, so the codes differ more than they would without a U. In our tests VASP's gaps were 0.1 to 0.4 eV larger with divalent Cu, and up to 0.3 smaller with monovalent. It bound monovalent Cu more weakly against divalent, by 0.3 to 0.5 eV for each Cu atom, where our DFT code matches the measured enthalpies by which its U was chosen. VASP's fitted energies for Cu and F were matched to our DFT code's results, so the formation energies agree partly by construction.", "The repeat ended in the magnetic order that it was started in.", "VASP can't search for the lowest filling of the d orbitals, so it was started from the one that our DFT code found, and kept that. Started from free atoms instead, it finds the same filling."], "run_times": {"this_calculation": ["The learned potential PET-OMat, finite-difference Hessian to precondition DFT's relaxation (9 atoms): 10 s on 4 vCPUs (AMD EPYC)."]}}], "notes_on_the_results": {"notes": ["The lowest orders that were compared lie within 1 meV per magnetic atom of each other, so in this method the crystal would order only below about 10 K, if at all, unless other pairs of spins couple more strongly.", "Through its 6 F, Cu shares edges with 3 Ga. Through its 6 F, Ga shares edges with 3 Cu. That count leaves out Rb.", "The crystal lies 34 meV per atom above another structure of this formula, one built by analogy with a form of RbCuAlF₆, in space group Pnma. That structure has a formation energy of −2.670 eV per atom and 13.9 Å³ per atom, and is listed with 36 atoms in its primitive cell. On its own mesh of k-points, that structure's gap is 3.0 eV in r²SCAN+U (a full calculation may find another magnetic order, and a gap that differs by about 1 eV).", "The magnetic order is undecided, since the lowest states are too close to rank with confidence.", "Occupations of the d shells' natural orbitals, out of 1 for each spin, with U = 3 eV on Cu: Cu, majority 1.00 × 3, 0.99 × 2 and minority 1.00 × 3, 0.99, 0.20.", "The electrons with a U may settle in several states, and this is the lowest that a search found in this cell.", "The band gap is indirect, from Γ to the zone-boundary point k = (0, 1, 0.5). Both edges of the gap belong to the minority spin. The least direct gap within one spin lies at the zone-boundary point k = (0, 1, 0.5). Here k is in the reciprocal axes of the conventional cell."]}, "run_times": {"relaxation_and_ground_state": ["The learned potential PET-MAD, first guess at the structure, which DFT may not use (9 atoms): 13 s on 4 vCPUs (AMD EPYC).", "Our DFT code, r²SCAN+U single point, 13 runs: from 6 s (9 atoms, 48 k-points, light settings) to 22 s (18 atoms, 24 k-points, spin-polarised, light settings) on 4 vCPUs, summing to 2.6 min.", "Our DFT code, r²SCAN+U single point, 3 runs (spin-polarised): from 7 s (9 atoms, 252 k-points) to 24 s (9 atoms, 294 k-points) on 16 vCPUs, summing to 43 s.", "Our DFT code, r²SCAN+U search for the lowest filling of the orbitals, 2 runs (9 atoms, 3×3×3 k-mesh, spin-polarised, light settings): 8 to 21 s each on 4 vCPUs (AMD EPYC).", "Our DFT code, r²SCAN+U relaxation (9 atoms, 60 k-points, spin-polarised, 5 steps): 7 s on 16 vCPUs (AMD EPYC).", "Our DFT code, r²SCAN+U single point with band energies, 2 runs (9 atoms, 294 k-points, spin-polarised): 22 s (bands at 21 k-points) and 28 s (bands at 136 k-points) on 16 vCPUs (Intel Xeon).", "Together these used 40 vCPU-minutes."]}}